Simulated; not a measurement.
{"fragment": "W(N(CH3)2)", "formula": "WC2H6N", "face": "tetragonal WSi₂(112)", "about": "Part of a network of reactions for the thermal atomic layer deposition of WSi2 on itself. The slab was cut from the crystal at rev-vdW-DF2's lattice (a = 3.226, c = 7.858 Å), and is 8.4 Å thick, with its lowest 57% of atoms held and Si outermost. In rev-vdW-DF2 it had the lowest surface energy of 19 endings of 9 low-index faces that aren't polar, each in its smallest cell, at chemical potentials midway between those of the film's equilibria with its two neighbouring solids. In rev-vdW-DF2's tests of this slab with Cl, CO and an adatom, a finer k-mesh than the energies' moved an energy of adsorption by up to 0.005 eV (0.3%), a wider cell (where the site was the same) by 0.04 eV (2.4%), and more held layers by 0.09 eV (5.5%), where the percentages are of those energies' mean size. Its outer atoms shift off their symmetric places, in patterns that lie within 0.02 eV a cell of one another. The film is taken to be this form of the crystal, though it may grow in another, or be amorphous.", "method": "Plane-wave PAW DFT. rev-vdW-DF2 made the structures and vibrations, from starts that learned potentials proposed, and r²SCAN+rVV10, optB88-vdW and RPBE are single points on those structures. optB88-vdW is close kin to rev-vdW-DF2, so their agreement shows little, and RPBE has no dispersion, so it binds large fragments too weakly. A star marks what is adsorbed. Each fragment is alone in its cell on a clean face, where a film that grows is crowded and rough. Energies are electronic, with no zero-point energy unless they say so. The slab is W24Si60, with its lowest 48 atoms held, in a cell of 1.24 nm² by 25 Å, with a dipole correction. Its k-mesh is 2×2 shifted for structures and 3×3 for energies, which are extrapolated from a Gaussian smearing of 0.2 eV. Each energy had a search for lower electronic states. rev-vdW-DF2's also tested for a magnet, and the other methods have spin only where it found one. Free molecules and solids were relaxed in rev-vdW-DF2 too, in cells and meshes of their own, and each method has one cutoff for them and the slab. Atoms count as bonded within 1.22 times the sum of their covalent radii plus 0.1 Å, and hollows of different stacking aren't told apart. Wavenumbers are with the slab held still, so by the reduced mass the stretch of a bond to one of its atoms is too low, by up to about half where that atom is much the lighter.", "search": "The learned potential PET-MAD relaxed 112 starts, which were made by docking it at random sites. It then tried 64 changes to the lowest. Another learned potential relaxed 144 more starts. DFT relaxed 5 of the proposed structures.", "known_errors": ["Against 9 binding energies of H, O and small molecules on Ru, Rh and Ir, derived from measurements, the mean absolute error was 0.33 eV (29% of the mean size) in rev-vdW-DF2, 0.49 (43%) in r²SCAN+rVV10, 0.33 (29%) in optB88-vdW and 0.29 (25%) in RPBE. In rev-vdW-DF2, all of them were too strong. RPBE's error is mostly that of NH₃ and two alkanes, which it binds too weakly or not at all. In rev-vdW-DF2, 7 differences between them of over 0.2 eV (0.61 on average) were 25% off, and 100% had the right sign. So rev-vdW-DF2 missed our pass mark (0.2 eV and 25%, with differences under 50% off and 85% right in sign). Trends between faces are barely tested. No measured case had a halogen, a precursor or a large ligand, or was on Mo or a compound.", "In all 26 whole reactions that were checked against tabulated enthalpies (of metal halides, carbonyls and RuO₄), all four methods put the way from the gaseous precursor to the film too far uphill, by a mean 1.6 to 1.9 eV a molecule (47% to 57% of the mean size). Their spread doesn't show this error, and how it's shared among the steps is unknown.", "A random 75 early fragments were searched again, about three times as hard and from another seed. In rev-vdW-DF2 that found a state over 0.1 eV lower (3% of a mean formation energy) in 6 of them, by at most 0.8 eV. The larger ones among them had had about 50 to 65 starts on PET-MAD, where later ones have 112."], "first_starts_that_became_something_else_on_PET-MAD": {"W* + N(CH3)2*": 2}, "formation_energy_eV": {"reaction": "W(solid) + 2 CH4(g) + NH3(g) → W(N(CH3)2)* + 2.5 H2(g)", "rev-vdW-DF2": 1.39, "r²SCAN+rVV10": 1.55, "optB88-vdW": 1.32, "RPBE": 2.02, "range": "0.70 eV, 45% of their mean size (0.23 eV without RPBE)", "signs": "agree"}, "in_rev-vdW-DF2": {"bonded": "W to 5 Si and 2 W", "bonds_to_the_slab_Å": {"W1–Si(s)": [2.51, 2.52, 2.53, 2.58, 2.63], "W1–W(s)": [3.25, 3.27]}, "own_bonds_Å": {"W1–N6": 1.95, "C2–N6": 1.45, "N6–C7": 1.46}, "bader_charge_e": 0.24, "bader_charges_e": {"W1": 0.59, "C2": 0.35, "N6": -1.1, "C7": 0.32}, "work_function_eV": {"clean": 4.63, "with_it": 3.82}, "d_band_centre_of_the_bonded_atoms_when_clean_eV": -0.31, "largest_move_of_a_slab_atom_Å": 0.29, "wavenumbers_cm-1": "36 45 58 118 124 124 173 187 244 288 319 541 923 1030 1049 1104 1139 1239 1385 1407 1408 1429 1430 1450 2885 2891 2934 2945 2956 3022", "poses_and_their_eV_above_it_on_the_structures_mesh": [["W to 5 Si and 2 W", 0.0], ["W to 5 Si and 2 W; N to 1 Si", 0.3]], "structure_Å": "W1 0.00 0.00 0.78; C2 -0.94 -1.13 3.52; H3 -1.67 -0.59 4.15; H4 -0.27 -1.71 4.18; H5 -1.49 -1.83 2.87; N6 -0.17 -0.20 2.71; C7 0.59 0.77 3.50; H8 -0.08 1.38 4.13; H9 1.15 1.45 2.84; H10 1.32 0.25 4.15; Si(s) 0.04 0.03 -1.85; W(s) -0.75 2.47 -1.20; W(s) 2.49 -0.74 -1.20; Si(s) -1.58 -1.59 -0.50; Si(s) 1.60 1.58 -0.34; Si(s) -2.25 0.83 0.02; Si(s) 0.84 -2.26 0.02"}, "run_times": ["a search for a fragment's poses with the learned potential PET-MAD (94 atoms): 858 s on 16 vCPUs (Intel Xeon).", "relaxations with a learned potential, and not DFT (94 atoms): 14 s on one shared H100.", "rev-vdW-DF2 relaxation of a slab, 6 runs (84 to 94 atoms): 26 to 1,086 s each on 16 vCPUs (AMD EPYC, Intel Xeon).", "rev-vdW-DF2 single point on a slab, with a search for lower electronic states, 3 runs (84 to 94 atoms): 16 to 240 s each on 16 vCPUs (AMD EPYC).", "r²SCAN+rVV10 single point on a slab, with a search for lower electronic states, 2 runs (84 to 94 atoms): 82 to 262 s each on 16 vCPUs (AMD EPYC, Intel Xeon).", "optB88-vdW single point on a slab, with a search for lower electronic states, 2 runs (84 to 94 atoms): 29 to 37 s each on 16 vCPUs (AMD EPYC).", "RPBE single point on a slab, with a search for lower electronic states, 2 runs (84 to 94 atoms): 19 to 32 s each on 16 vCPUs (AMD EPYC).", "rev-vdW-DF2 force constants of an adsorbate by finite differences in the DFT code, 2 runs (94 atoms): 421 to 1,265 s each on 16 vCPUs (AMD EPYC, Intel Xeon)."]}